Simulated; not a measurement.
{"formula": "Si(SeO3)2", "space_group": "P2_1/c", "property": "band gap", "method": {"name": "HSE06, without phonons or spin–orbit coupling, but for the values that name the coupling", "program": "dft"}, "notes": ["HSE06's band edges were sought on its k-mesh, at points where the ground state's bands lie at or near their edges, and where its own levels pointed to a narrower gap. So a place that symmetry doesn't fix is usually taken from those bands, and is only rough.", "Coordinates of k are in the reciprocal axes of the conventional cell."], "structure": {"cell": {"a": 4.935, "b": 6.751, "c": 8.587, "beta": 124.29}, "sites": [["Si", "2a", 0, 0, 0], ["Se", "4e", 0.3013, 0.165, 0.788], ["O", "4e", 0.1897, 0.0913, 0.2333], ["O", "4e", 0.2688, 0.154, 0.9777], ["O", "4e", 0.2855, 0.7026, 0.5889]], "relaxed_in": "r²SCAN", "starting_structure": "a guess, made by putting other elements into another crystal's structure, and relaxing or resizing it with learned potentials"}, "values": {"band_gap_eV": 6.23, "gap_type": "indirect", "valence_top_at": "near k = (0, 0.24, 0)", "conduction_bottom_at": "near k = (0.17, 0, −0.04)", "least_direct_gap_eV": 6.27, "least_direct_gap_at": "near k = (0.11, 0.22, −0.06)", "band_gap_with_spin_orbit_eV": 6.22}, "ground_state": {"method": "r²SCAN", "program": "dft", "energy_above_hull_meV_per_atom": 13, "band_gap_eV": 5.09, "magnetic_order": "none"}, "notes_on_the_results": {"notes": ["The gap with spin–orbit coupling is HSE06's, less the 0.01 eV that the coupling takes from the gap in r²SCAN on this structure."], "on_the_method": {"known_error": "In our tests on 19 crystals other than halides to which it gave over 6 eV, HSE06 missed the measured gap, mostly an edge of absorption, by 0.65 eV on average, and was usually too narrow."}}, "run_times": {"this_property": ["HSE06 single point with band energies (18 atoms, 24 k-points, bands at 8 k-points): 18 s on 16 vCPUs (AMD EPYC).", "r²SCAN+SOC single point with band energies (18 atoms, 40 k-points, with a search for the band edges over many further k-points): 14 s on 16 vCPUs (AMD EPYC).", "Together these used 8.5 vCPU-minutes.", "Of these, the runs added for a study of the band edges with spin–orbit coupling (methods run: r²SCAN+SOC) used 3.7 vCPU-minutes.", "A calculation may also rest on runs that weren't added for it."]}}